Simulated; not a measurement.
{"formula": "LaZn7", "space_group": "Immm", "property": "electric field gradients and quadrupole couplings", "method": {"name": "r²SCAN", "program": "dft", "known_error": "In our tests on 74 crystals, 83 quadrupole couplings of various elements lay typically 10% from the measured ones, and within 25% four times in five, though small ones can be far off."}, "notes": ["The gradients are for atoms at rest. Vzz is the tensor's principal value of largest size. A coupling is the size of eQVzz/h, for the isotope's tabulated quadrupole moment Q (Stone, IAEA, INDC(NDS)-0833, 2021). A site's number counts its element's sites in the structure's order."], "caution": "Some of these results are doubtful; see the notes after them.", "values": {"sites": {"La": {"Vzz_1e21_V_per_m2": -7.87, "asymmetry": 0.31, "Vzz_axis": "along a", "isotope": "139La", "quadrupole_coupling_size_MHz": 39.2, "highest_NQR_line_MHz": 8.32}, "Zn1": {"Vzz_1e21_V_per_m2": -3.48, "asymmetry": 0.47, "isotope": "67Zn", "quadrupole_coupling_size_MHz": 10.3, "highest_NQR_line_MHz": 2.96}, "Zn2": {"Vzz_1e21_V_per_m2": -2.35, "asymmetry": 0.37, "isotope": "67Zn", "quadrupole_coupling_size_MHz": 6.93, "highest_NQR_line_MHz": 2.02}, "Zn3": {"Vzz_1e21_V_per_m2": -3.5, "asymmetry": 0.12, "isotope": "67Zn", "quadrupole_coupling_size_MHz": 10.3, "highest_NQR_line_MHz": 3.09}}}, "structure": {"cell": {"a": 4.099, "b": 7.033, "c": 9.73}, "sites": [["La", "2a", 0, 0, 0], ["Zn", "2d", 0.5, 0, 0.5], ["Zn", "4j", 0.5, 0, 0.2502], ["Zn", "8l", 0, 0.1824, 0.3608]], "relaxed_in": "r²SCAN", "starting_structure": "a calculated one from the Alexandria database"}, "ground_state": {"method": "r²SCAN", "program": "dft", "energy_above_hull_meV_per_atom": 46, "magnetic_order": "none"}, "notes_on_the_results": {"notes": ["At Zn1, Zn2 and Zn3, a coarser mesh of k-points may change the gradient by up to a quarter, or by 0.04 × 10²¹ V/m² where it is small."]}, "run_times": {"this_property": ["r²SCAN single point with electric field gradients, 2 runs (8 atoms): 15 s (1,536 k-points) and 21 s (2,880 k-points) on 16 vCPUs (AMD EPYC)."]}}